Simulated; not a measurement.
{"material": "Al0.67Sc0.33N with Y on 8.33% of the cation sites, as a (0001) film at -3% biaxial strain", "series": ["Wurtzites with 4 Y on cation sites, in a cell of 48 formula units, as a film at -3% strain: the host changes", "Al0.67Sc0.33N with 4 X on cation sites, in a cell of 48 formula units, as a film at -3% strain: the element X changes", "Al0.67Sc0.33N with 4 Y on cation sites, in a cell of 48 formula units, as a film: the strain changes", "Al0.67Sc0.33N with n Y on cation sites, in a cell of 48 formula units, as a film at -3% strain: the number n changes"], "method": "Plane-wave PAW DFT in our DFT code, with static nuclei, in a neutral periodic cell of 48 formula units, Al28Sc16Y4N48. Structures were searched with the learned potential PET-MAD, which also proposed the steps, and relaxed on r²SCAN+rVV10's forces at the k-point (¼, ¼, ¼). Values in r²SCAN, PBEsol and LDA are each relaxed again in that functional, on its own lattice, and HSE06's are single points on the r²SCAN+rVV10 structures. Energies, gaps and charges are taken on four k-points that include Γ, after a search for lower electronic states, which also tries spin in the main method, and in the others if the gap is narrow. A gap is between the last filled and the first empty level there, a defect's included. The smooth cutoff is centred at 570 eV, or 510 eV in HSE06. The film is a bulk cell with no surfaces, whose plane is held at this strain from the same composition's stress-free wurtzite phase (positive is tensile). Its height is free. The cations are in one fixed quasi-random arrangement. Coordinations are Hoppe's effective ones, with their weighted bond lengths. The dopants' and vacancies' sites aren't searched again in the reversed state, so it can differ in energy. Uniform reversal is a climbing elastic band on which the columns of atoms along c are held in step. The atoms are otherwise free. A barrier is its top over the starting state. That top wasn't tested for a second unstable direction, so a lower way may lie beside it. The polarisation is half the charge that a reversal moves along c, by Berry phases. Those phases, and the images' and the reversed state's energies, are at (¼, ¼, ¼). The steepest slope is the field along c at which the band's own path would run downhill throughout. Nothing is relaxed in a field, so it only estimates the intrinsic coercive field. Real films switch by nuclei and moving walls, at lower fields. The free path holds no atoms, and its barrier depends on the cell's size. It was searched with PET-MAD, on which its way between the saddles rests. The other methods have only the saddle that is highest in the main one.", "known_errors": ["The checks against measurements give mean differences, for r²SCAN+rVV10 unless another method is named. Our marks were set beforehand. A value's is in brackets, and changes between compositions or stresses have to be within 50% of their size, with 80% going the right way.", "The polarisation, against the remanent one of AlScN, AlBN, AlYN, AlGdN, GaScN and ZnMgO films: 7% off on 15 values (mark 10%); the changes are 37% off; 6 of 6 go the right way. This met our marks.", "The steepest slope of a uniform reversal's energy against its polarisation, in stress-free cells, against alloy films' coercive fields: 4.0 times as large on 9 values (mark 50%). This missed our marks. In clamped AlScN it's 6 times. Films switch by nuclei and moving walls.", "That slope's relative changes, against those of coercive fields: the changes are 39% off; 12 of 14 go the right way. This met our marks.", "Barriers have no measured values. Other dopants weren't checked, nor the effects of vacancies.", "VASP's r²SCAN+rVV10 differs by 1% on 6 barriers (of 228 meV per formula unit on average).", "In undoped crystals, on 24 barriers (of 409 meV per formula unit on average), the differences from the RPA are 3% for r²SCAN+rVV10, 4% for r²SCAN, 8% for PBEsol, 4% for LDA and 2% for HSE06.", "The free path is searched twice, the second time harder, and the lower sound one is kept. ", "Our DFT code warns that the Berry phases' mesh is coarse, but 2×2×4 k-points changed 7 polarisations by 0.2% at most.", "Another quasi-random arrangement of the dopants changed 12 uniform barriers by 4% on average, and 19 meV per formula unit at most."], "starting_state": {"r²SCAN+rVV10": {"a_A": 3.227, "c_A": 5.205, "c_over_a": 1.613, "mean_u": 0.3839, "least_and_most_buckling_of_a_column_A": [0.38, 0.74], "volume_per_cation_site_A3": 23.47, "by_element": {"Al": {"coordination": 4.0, "bond_A": 1.895, "bader_charge_e": 2.49}, "Sc": {"coordination": 4.0, "bond_A": 2.064, "bader_charge_e": 1.86}, "Y": {"coordination": 4.0, "bond_A": 2.191, "bader_charge_e": 1.95}, "N": {"coordination": 3.7, "bond_A": 1.948, "bader_charge_e": -2.24}}, "mean_stress_in_the_plane_GPa": -8.5}, "gap_eV": {"r²SCAN+rVV10": 3.54, "HSE06": 4.41}}, "uniform_reversal": {"by the layered hexagonal structure": {"motion": "Each buckled layer flattens, and buckles the other way.", "barrier_meV_per_formula_unit": {"r²SCAN+rVV10": 399.3, "r²SCAN": 426.5, "PBEsol": 326.6, "LDA": 313.6, "HSE06": 407.6}, "polarisation_uC_per_cm2": {"r²SCAN+rVV10": 120.8, "r²SCAN": 121.1, "PBEsol": 119.5, "LDA": 120.5}, "reversed_state's_energy_meV_per_formula_unit": {"r²SCAN+rVV10": 7.1, "r²SCAN": 6.7, "PBEsol": 6.2, "LDA": 7.0}, "no_field": "In r²SCAN+rVV10, r²SCAN, PBEsol and LDA the band takes another way, or is too irregular for one.", "r²SCAN+rVV10": {"anions'_mean_travel_against_the_cations_A": 1.214, "effective_charge_of_an_anion_over_that_travel_e": -2.92, "images": {"charge_switched_uC_per_cm2": [0.0, 0.5, 1.2, 2.2, 3.5, 5.2, 7.8, 11.4, 17.2, 27.1, 43.4, 65.7, 92.4, 122.6, 152.7, 178.5, 199.8, 215.3, 224.8, 230.5, 234.0, 236.4, 238.2, 239.5, 240.6, 241.3, 241.7], "energy_meV_per_formula_unit": [0.0, 4.1, 16.1, 35.5, 61.1, 91.9, 127.2, 166.1, 206.6, 249.6, 297.6, 346.3, 384.2, 398.9, 382.7, 344.0, 295.2, 246.6, 204.5, 166.0, 129.4, 95.6, 66.1, 41.7, 23.1, 11.3, 7.1], "largest_force_left_eV_per_A": 0.05}}, "top": {"r²SCAN+rVV10": {"a_A": 3.227, "c_A": 4.501, "c_over_a": 1.395, "mean_u": 0.502, "least_and_most_buckling_of_a_column_A": [-0.02, 0.0], "volume_per_cation_site_A3": 20.29, "by_element": {"Al": {"coordination": 3.9, "bond_A": 1.905, "bader_charge_e": 2.51}, "Sc": {"coordination": 4.7, "bond_A": 2.094, "bader_charge_e": 1.84}, "Y": {"coordination": 5.6, "bond_A": 2.256, "bader_charge_e": 1.93}, "N": {"coordination": 4.1, "bond_A": 1.982, "bader_charge_e": -2.23}}, "mean_stress_in_the_plane_GPa": -28.1}, "gap_eV": {"r²SCAN+rVV10": 1.4, "HSE06": 2.09}}}}, "lowest_free_path_found": {"search": "PET-MAD relaxed 10 paths, towards 1 reversed state. The one that was kept, by its r²SCAN+rVV10 top, began as the route by the layered hexagonal structure, taken by single columns. It has 22 high summits in PET-MAD, of which r²SCAN+rVV10 refined 1.", "barrier_meV_per_formula_unit": {"r²SCAN+rVV10": 69.1, "r²SCAN": 65.0, "PBEsol": 66.7, "LDA": 70.3, "HSE06": 63.7}, "r²SCAN+rVV10": {"barrier_eV_per_cell": 3.32, "barrier_over_the_lowest_uniform_one": 0.17, "columns_at_the_top": {"under a fifth of the way": 10, "on their way": 1, "over four fifths of the way": 13}}, "top": {"r²SCAN+rVV10": {"a_A": 3.227, "c_A": 5.316, "c_over_a": 1.648, "mean_u": 0.5168, "least_and_most_buckling_of_a_column_A": [-0.79, 0.81], "volume_per_cation_site_A3": 23.97, "by_element": {"Al": {"coordination": 3.9, "bond_A": 1.891, "bader_charge_e": 2.49}, "Sc": {"coordination": 4.0, "bond_A": 2.065, "bader_charge_e": 1.86}, "Y": {"coordination": 3.9, "bond_A": 2.199, "bader_charge_e": 1.96}, "N": {"coordination": 3.6, "bond_A": 1.945, "bader_charge_e": -2.24}}, "mean_stress_in_the_plane_GPa": -7.8}, "gap_eV": {"r²SCAN+rVV10": 3.36, "HSE06": 4.2}}}, "changes": {"from": "Al0.67Sc0.33N with Y on 8.33% of the cation sites, as a (0001) film at 0% biaxial strain", "the barrier to uniform reversal by the layered hexagonal structure, in meV per formula unit": {"r²SCAN+rVV10": 176.0, "r²SCAN": 192.1, "PBEsol": 147.3, "LDA": 140.1, "HSE06": 187.3, "methods_agree_on_the_sign": "yes"}, "the barrier on the lowest free path found, in meV per formula unit": {"r²SCAN+rVV10": 1.5, "r²SCAN": -0.4, "PBEsol": 5.1, "LDA": 6.7, "HSE06": 0.7, "methods_agree_on_the_sign": "too close to tell"}, "the polarisation that reverses by the layered hexagonal structure, in μC/cm²": {"r²SCAN+rVV10": 19.3, "r²SCAN": 18.6, "PBEsol": 20.6, "LDA": 21.8, "methods_agree_on_the_sign": "yes"}}, "r²SCAN+rVV10_structure_at_the_top_by_the_layered_hexagonal_structure": {"cell_A": [[9.68, 0.0, 0.0], [0.0, 11.178, 0.0], [0.0, 0.0, 9.002]], "fractional_positions": {"Al": "0.0306 0.0151 0.9732; 0.1931 0.2679 0.9761; 0.0243 0.1589 0.2256; 0.0228 0.0039 0.4682; 0.1764 0.2495 0.4670; 0.0249 0.1589 0.7169; 0.1960 0.9259 0.2233; 0.8923 0.5161 0.4632; 0.0425 0.6592 0.7152; 0.1918 0.9199 0.7180; 0.3554 0.1638 0.2222; 0.3977 0.4044 0.2319; 0.5173 0.2555 0.4664; 0.2187 0.5125 0.9712; 0.5581 0.7508 0.9584; 0.5361 0.9178 0.2251; 0.5603 0.7514 0.4816; 0.5413 0.9141 0.7159; 0.8597 0.2547 0.9817; 0.6901 0.1605 0.2301; 0.7013 0.0009 0.4679; 0.8523 0.2569 0.4612; 0.6973 0.1588 0.7138; 0.8659 0.9239 0.2265; 0.5594 0.5172 0.4675; 0.8760 0.7569 0.4789; 0.7282 0.6598 0.7169; 0.8684 0.9238 0.7122", "Sc": "0.0594 0.3932 0.2221; 0.8884 0.5134 0.9780; 0.2204 0.7584 0.9638; 0.2120 0.7570 0.4758; 0.3632 0.9948 0.9748; 0.5242 0.2588 0.9777; 0.3696 0.9970 0.4659; 0.3587 0.1555 0.7206; 0.3847 0.3996 0.7098; 0.3925 0.6569 0.2220; 0.2338 0.5094 0.4666; 0.3881 0.6601 0.7163; 0.7005 0.9988 0.9728; 0.7223 0.3958 0.2290; 0.8932 0.7611 0.9595; 0.7173 0.6564 0.2250", "Y": "0.0466 0.4022 0.7196; 0.0536 0.6526 0.2238; 0.7192 0.3998 0.7117; 0.5505 0.5116 0.9724", "N": "0.0304 0.0013 0.2257; 0.1914 0.2456 0.2339; 0.0130 0.1633 0.4689; 0.0554 0.4007 0.4627; 0.0319 0.0017 0.7169; 0.1857 0.2500 0.7118; 0.0272 0.1735 0.9754; 0.0663 0.4027 0.9825; 0.8840 0.5127 0.2252; 0.2292 0.7696 0.2231; 0.0313 0.6515 0.4812; 0.1834 0.9276 0.4691; 0.8822 0.5372 0.7168; 0.2009 0.7595 0.7167; 0.0625 0.6423 0.9574; 0.1795 0.9269 0.9732; 0.3694 0.0017 0.2241; 0.5206 0.2567 0.2291; 0.3505 0.1715 0.4731; 0.4107 0.4012 0.4638; 0.3684 0.9791 0.7211; 0.5397 0.2545 0.7168; 0.3456 0.1668 0.9730; 0.3600 0.3971 0.9811; 0.2368 0.5082 0.2249; 0.5565 0.7623 0.2228; 0.4005 0.6558 0.4736; 0.5489 0.9103 0.4718; 0.2245 0.5217 0.7169; 0.5704 0.7568 0.7179; 0.3942 0.6582 0.9672; 0.5330 0.9039 0.9708; 0.6990 0.0008 0.2260; 0.8616 0.2480 0.2268; 0.6849 0.1639 0.4636; 0.7394 0.4048 0.4635; 0.7013 0.0003 0.7164; 0.8633 0.2439 0.7188; 0.6992 0.1691 0.9817; 0.7327 0.3919 0.9800; 0.5513 0.5129 0.2356; 0.8785 0.7672 0.2245; 0.7189 0.6526 0.4786; 0.8635 0.9198 0.4717; 0.5447 0.5208 0.7060; 0.8840 0.7638 0.7150; 0.7178 0.6572 0.9629; 0.8797 0.9298 0.9708"}}, "run_times": ["one route's r²SCAN+rVV10 relaxations and elastic bands in our DFT code, with starts and steps from PET-MAD (96 atoms): 3,057 s on 8 vCPUs (Intel Xeon).", "a search for paths with PET-MAD, and its r²SCAN+rVV10 saddles in our DFT code, 2 runs (96 atoms): 1,992 to 7,421 s each on 16 vCPUs (AMD EPYC, Intel Xeon).", "r²SCAN+rVV10 single points in our DFT code, with a search for lower electronic states and Bader charges (96 atoms): 571 s on 8 vCPUs (Intel Xeon).", "the phases, bands and saddle relaxed again in r²SCAN, in our DFT code, with steps from PET-MAD (96 atoms): 3,312 s on 8 vCPUs (Intel Xeon).", "r²SCAN single points in our DFT code, with a search for lower electronic states (96 atoms): 171 s on 8 vCPUs (AMD EPYC 9755).", "the phases, bands and saddle relaxed again in PBEsol, in our DFT code, with steps from PET-MAD (96 atoms): 1,153 s on 8 vCPUs (Intel Xeon).", "PBEsol single points in our DFT code, with a search for lower electronic states (96 atoms): 51 s on 8 vCPUs (AMD EPYC).", "the phases, bands and saddle relaxed again in LDA, in our DFT code, with steps from PET-MAD (96 atoms): 4,104 s on 8 vCPUs (Intel Xeon).", "LDA single points in our DFT code, with a search for lower electronic states (96 atoms): 39 s on 8 vCPUs (Intel Xeon).", "HSE06 single points in our DFT code, with a search for lower electronic states (96 atoms): 38 s on one H100.", "r²SCAN+rVV10 single points in our DFT code, with a search for lower electronic states and Berry phases (96 atoms): 957 s on 8 vCPUs (Intel Xeon).", "r²SCAN single points in our DFT code, with a search for lower electronic states and Berry phases (96 atoms): 926 s on 8 vCPUs (AMD EPYC 9755).", "PBEsol single points in our DFT code, with a search for lower electronic states and Berry phases (96 atoms): 268 s on 8 vCPUs (Intel Xeon).", "LDA single points in our DFT code, with a search for lower electronic states and Berry phases (96 atoms): 365 s on 8 vCPUs (Intel Xeon)."]}